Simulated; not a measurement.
{"formula": "Ti4RuBi2", "space_group": "I4/mcm", "property": "relaxed structure and formation energy", "method": {"name": "r²SCAN", "program": "dft", "known_error": "On compounds other than oxides and halides in our tests, it missed measured formation enthalpies by 0.06 eV per atom and volumes by 1.6% on average. Its competing phases and elements may have used any of our builds. Put on one zero, their energies agreed within 0.13 meV per atom in nine of ten, but about one magnetic run in fifty ended in another state."}, "notes": ["A learned potential took the relaxation's first steps, and DFT finished it. No distortion of lower symmetry was looked for, except any that an order of spins or orbitals brings, so the crystal may be unstable against one.", "The hull is built from a list of measured and predicted phases of these elements, in the same method. Most of those were relaxed by a learned potential and then loosely by DFT, which in a few left the potential's cell as it was.", "In our tests the cohesive energies of 22 transition metals missed by 0.4 eV per atom on average, and a compound carries its elements' errors in proportion.", "Without spin–orbit coupling, which lowers free atoms of Tl, Pb, Bi and Po, the cohesive energy is too high.", "The states at the Fermi level are averaged over about 0.1 eV.", "The formation energy is relative to ω-Ti (lower in r²SCAN than its usual form), hcp Ru and rhombohedral Bi.", "Our list of phases has no other structure of this formula, so none was compared.", "r²SCAN can give a metal moments that are too large, or that the real one lacks, and can choose the wrong order."], "caution": "Some of these results are doubtful; see the notes after them.", "values": {"formation_energy_eV_per_atom": -0.337, "energy_above_hull_meV_per_atom": 84, "cohesive_energy_eV_per_atom": 4.57, "band_gap_eV": 0.0, "states_at_fermi_level_per_eV_per_atom": 0.47, "unenhanced_sommerfeld_coefficient_mJ_per_K2_per_mol_of_atoms": 1.1, "density_g_per_cm3": 8.19, "volume_Å3_per_atom": 20.59, "magnetic_order": "ferromagnetic", "kind_of_order_is_decided_in_this_method": false, "net_moment_μB_per_formula_unit": 2.0, "formation_energy_with_spin_orbit_eV_per_atom": -0.314, "band_gap_with_spin_orbit_eV": 0.0, "states_at_fermi_level_with_spin_orbit_per_eV_per_atom": 0.5, "dimensions_of_bonding": 3, "is_polar": false, "nearest_neighbours_Å": {"Ru–Ru": 2.59, "Ti–Ru": 2.61, "Ti–Bi": 2.9}, "neighbours": {"Ti": "2 Ru at 2.61 Å (59° apart), 4 Bi (1 at 2.90, 1 at 2.97 and 2 at 3.15 Å) and 7 Ti at 3.11 to 3.28 Å", "Ru": "2 Ru at 2.59 Å and 8 Ti at 2.61 Å", "Bi": "8 Ti (2 at 2.90, 2 at 2.97 and 4 at 3.15 Å)"}, "shortest_distances_of_other_pairs_Å": {"Bi–Bi": 3.96}, "lowest_mixture_of_other_formulas": [{"formula": "Ti5Bi4", "space_group": "I4/m", "share_of_atoms": 0.429, "formation_energy_eV_per_atom": -0.259, "structure_is_from": "Alexandria"}, {"formula": "Ti2Bi", "space_group": "I4/mmm", "share_of_atoms": 0.286, "formation_energy_eV_per_atom": -0.248, "structure_is_from": "the Materials Project"}, {"formula": "TiRu", "space_group": "Pm-3m", "share_of_atoms": 0.286, "formation_energy_eV_per_atom": -0.839, "structure_is_from": "the Materials Project"}], "energy_above_that_mixture_meV_per_atom": 84}, "structure": {"cell": {"a": 10.552, "c": 5.176}, "sites": [["Ti", "16k", 0.0823, 0.1983, 0], ["Ru", "4a", 0, 0, 0.25], ["Bi", "8h", 0.1418, 0.6418, 0]], "relaxed_in": "r²SCAN", "before_relaxation": {"source": "a calculated one from the Open Quantum Materials Database", "space_group": "I4/mcm", "cell": {"a": 10.545, "c": 5.089}, "sites": [["Ti", "16k", 0.0845, 0.1993, 0], ["Ru", "4a", 0, 0, 0.25], ["Bi", "8h", 0.1387, 0.6387, 0]]}}, "notes_on_the_results": {"notes": ["The values with spin–orbit coupling rest on a further run, with no atom moved and the spins started along c. All the others leave it out. In our tests on four compounds of Pb, formation energies lay 0.12 eV per atom below measured enthalpies on average without the coupling, and 0.03 below with it. The coupling's change in the states at the Fermi level is only rough, above all near a band's edge, since its tetrahedra aren't corrected for the bands' curvature.", "The relaxed crystal is itself among the listed phases, one built by analogy with a form of Ti₄FeBi₂.", "The magnetic order is undecided, since the lowest states are too close to rank with confidence."]}, "run_times": {"relaxation_and_ground_state": ["The learned potential PET-MAD, first guess at the structure, which DFT may not use (14 atoms): 15 s on 4 vCPUs (AMD EPYC).", "r²SCAN single point, 4 runs: from 21 s (14 atoms, 45 k-points, spin-polarised) to 72 s (28 atoms, 24 k-points, spin-polarised) on 4 vCPUs (Intel Xeon), summing to 2.7 min.", "r²SCAN single point, 14 runs (spin-polarised): from 12 s (14 atoms, 160 k-points, light settings) to 90 s (56 atoms, 48 k-points, light settings) on 16 vCPUs, summing to 9.3 min.", "r²SCAN relaxation, 8 runs (spin-polarised): from 32 s (14 atoms, 160 k-points, 4 steps) to 5.0 min (56 atoms, 36 k-points, 4 steps) on 16 vCPUs, summing to 18 min.", "r²SCAN single point (14 atoms, 160 k-points, spin-polarised, light settings): 25 s on 16 vCPUs (AMD EPYC).", "r²SCAN single point with band energies (14 atoms, 384 k-points, bands at 129 k-points, spin-polarised): 96 s on 16 vCPUs (Intel Xeon).", "r²SCAN single point with density of states (14 atoms, 81 k-points, 648-point k-mesh for the density of states, spin-polarised): 32 s on 16 vCPUs (Intel Xeon).", "r²SCAN+SOC single point with density of states (14 atoms, 81 k-points, 648-point k-mesh for the density of states): 99 s on 16 vCPUs (Intel Xeon).", "Together these used 8.6 vCPU-hours."]}}